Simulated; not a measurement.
{"formula": "Ti4Pd5Ag", "space_group": "P4/mmm", "property": "magnetic ground state among collinear orders", "method": {"name": "r²SCAN", "program": "dft", "known_error": "On metals with no moment on V to Ni or in an f shell in our tests, it told rightly whether a magnet has a net moment or is an antiferromagnet in 4 of 7, gave moments to 7 of 18 that have no magnetic order, and made weak magnets' moments several times too large. Its competing phases and elements may have used any of our builds. Put on one zero, their energies agreed within 0.13 meV per atom in nine of ten, but about one magnetic run in fifty ended in another state."}, "notes": ["The moments are spins alone, and a site's is that within a sphere whose radius is about 0.4 of its atom's shortest bond.", "A label such as Ti1 counts that element's sites, in the structure's order.", "r²SCAN can give a metal moments that are too large, or that the real one lacks, and can choose the wrong order."], "caution": "Some of these results are doubtful; see the notes after them.", "structure": {"cell": {"a": 2.854, "c": 19.152}, "sites": [["Ti", "2g", 0, 0, 0.0997], ["Ti", "2g", 0, 0, 0.2994], ["Pd", "1c", 0.5, 0.5, 0], ["Pd", "2h", 0.5, 0.5, 0.1993], ["Pd", "2h", 0.5, 0.5, 0.3925], ["Ag", "1b", 0, 0, 0.5]], "relaxed_in": "r²SCAN", "starting_structure": "a calculated one from the Alexandria database"}, "values": {"magnetic_order": "antiferromagnetic", "kind_of_order_is_decided_in_this_method": false, "net_moment_μB_per_formula_unit": 0.0, "site_moments_μB": {"Ti1": [0.65, -0.65], "Ti2": [0.59, -0.59]}, "list_of_orders": [{"order": "the ground state's order (spins opposed in all of the Ti1–Ti1 pairs at 3.82 Å, all of the Ti1–Ti2 pairs at 3.82 Å and none of the Ti2–Ti2 pairs at 7.69 Å)", "energy_meV_per_magnetic_atom": -7.7}, {"order": "spins opposed in all of the Ti1–Ti1 pairs at 3.82 Å, all of the Ti1–Ti2 pairs at 3.82 Å and all of the Ti2–Ti2 pairs at 7.69 Å", "energy_meV_per_magnetic_atom": -5.9}, {"order": "spins opposed in none of the Ti1–Ti1 pairs at 3.82 Å, all of the Ti1–Ti2 pairs at 3.82 Å and all of the Ti2–Ti2 pairs at 7.69 Å", "energy_meV_per_magnetic_atom": -5.4}, {"order": "parallel spins", "energy_meV_per_magnetic_atom": 0}]}, "ground_state": {"method": "r²SCAN", "program": "dft", "energy_above_hull_meV_per_atom": 47}, "notes_on_the_results": {"notes": ["By their coarse meshes of k-points, the list's energies can be several meV off.", "The magnetic order is undecided, since the lowest states are too close to rank with confidence. One of them has a net moment of 1.6 μB per formula unit, and the values are for another. Spins are parallel out to 2.85 Å, and opposed in all of the Ti1–Ti1 pairs at 3.82 Å and in all of the Ti1–Ti2 pairs at 3.82 Å.", "This is the lowest state found from 28 collinear starts. The list's distances and energies, per Ti, are from rougher runs with fewer k-points, on the structure relaxed from parallel spins. With the full k-points, and relaxed only where that promised a gain, this state lies 6.1 meV per Ti below parallel spins. Relaxing this order promised next to no gain, so its structure is the one to which the parallel start relaxed. The list leaves out further states, from −4.8 up."]}}